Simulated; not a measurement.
{"formula": "In2ClF", "space_group": "P2_1/m", "property": "band gap", "method": {"name": "HSE06, without phonons or spin–orbit coupling, but for the values that name the coupling", "program": "dft", "known_error": "In our tests on 31 oxides and halides of Zn, Cd, Ga, In, Ge, Sn or Sb, HSE06's gap was nearly always narrower than the measured one, by 0.55 eV on average."}, "notes": ["HSE06's band edges were sought on its k-mesh, at points where the ground state's bands lie at or near their edges, and where its own levels pointed to a narrower gap. So a place that symmetry doesn't fix is usually taken from those bands, and is only rough.", "Coordinates of k are in the reciprocal axes of the conventional cell."], "structure": {"cell": {"a": 6.403, "b": 3.94, "c": 7.513, "beta": 93.86}, "sites": [["In", "2e", 0.0532, 0.25, 0.1883], ["In", "2e", 0.3838, 0.25, 0.7822], ["Cl", "2e", 0.7719, 0.25, 0.5865], ["F", "2e", 0.4064, 0.25, 0.1141]], "relaxed_in": "r²SCAN+rVV10", "starting_structure": "a calculated one from the Alexandria database"}, "values": {"band_gap_eV": 0.42, "gap_type": "indirect", "valence_top_at": "zone-boundary point k = (0, 0, 0.5)", "conduction_bottom_at": "near k = (0.49, 0.43, −0.5)", "least_direct_gap_eV": 1.37, "least_direct_gap_at": "near k = (0.05, 0, −0.39)", "band_gap_with_spin_orbit_eV": 0.41}, "ground_state": {"method": "r²SCAN+rVV10", "program": "dft", "energy_above_hull_meV_per_atom": 41, "band_gap_eV": 0.18, "magnetic_order": "none"}, "notes_on_the_results": {"notes": ["The gap with spin–orbit coupling is HSE06's, less the 0.01 eV that the coupling takes from the gap in r²SCAN on this structure."]}, "run_times": {"this_property": ["HSE06 single point with band energies (8 atoms, 105 k-points, bands at 4 k-points): 20 s on 16 vCPUs (Intel Xeon).", "r²SCAN single point, 2 runs (8 atoms): 10 s (54 k-points) and 13 s (210 k-points) on 4 vCPUs (Intel Xeon).", "r²SCAN single point with band energies (8 atoms, 120 k-points, bands at 210 k-points): 7 s on 16 vCPUs (Intel Xeon).", "r²SCAN single point with band energies, 2 runs (8 atoms, 120 k-points): 15 s (bands at 31 k-points) and 17 s (bands at 37 k-points) on 4 vCPUs (Intel Xeon).", "r²SCAN+SOC single point with band energies (8 atoms, 90 k-points, with a search for the band edges over many further k-points): 9 s on 16 vCPUs (Intel Xeon).", "Together these used 13 vCPU-minutes.", "Of these, the runs added for a study of the band edges with spin–orbit coupling (methods run: r²SCAN, r²SCAN+SOC) used 7.9 vCPU-minutes.", "A calculation may also rest on runs that weren't added for it."]}}